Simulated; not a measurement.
{"fragment": "H2O2", "formula": "H2O2", "covered_by": "(MeCp)*, 3 in the cell, or 1.9 a nm²", "abbreviations": {"MeCp": "methylcyclopentadienyl, C6H7"}, "face": "Rh(111)", "about": "Part of a network of reactions for the thermal atomic layer deposition of Rh on itself. The slab was cut from the crystal at rev-vdW-DF2's lattice (a = 3.811 Å), and is 6.6 Å thick, with its lowest 50% of atoms held. In rev-vdW-DF2's tests of this slab with Cl, CO and an adatom, a finer k-mesh than the energies' moved an energy of adsorption by up to 0.01 eV (0.6%), a wider cell (where the site was the same) by 0.04 eV (2.1%), and more held layers by 0.06 eV (3.0%), where the percentages are of those energies' mean size. The clean slab has no moment in rev-vdW-DF2, but r²SCAN+rVV10 has a magnetic state that is 3 meV an atom lower, which isn't used.", "method": "Plane-wave PAW DFT in our DFT code. rev-vdW-DF2 made the structures and vibrations, from starts that learned potentials proposed, and r²SCAN+rVV10, optB88-vdW and RPBE are single points on those structures. optB88-vdW is close kin to rev-vdW-DF2, so their agreement shows little. RPBE has no dispersion, so it binds large fragments too weakly, to the slab and to each other. A star marks what is adsorbed. Energies are electronic, with no zero-point energy unless they say so. PET-MAD ran with D3 dispersion. The slab is Rh100, with its lowest 50 atoms held, in a cell of 1.57 nm² by 25 Å, with a dipole correction. Its k-mesh is 2×2 shifted for structures and 3×3 for energies, which are extrapolated from a Gaussian smearing of 0.2 eV. Each energy had a search for lower electronic states. rev-vdW-DF2's also tested for a magnet, and the other methods have spin only where it found one. In a bond or a structure the slab's atoms are marked (s) and the layer's (l), and z is from the slab's highest atom under the layer alone. Atoms count as bonded within 1.22 times the sum of their covalent radii plus 0.1 Å, and hollows of different stacking aren't told apart. Wavenumbers are with the slab held still, so by the reduced mass the stretch of a bond to one of its atoms is too low, by up to about half where that atom is much the lighter. The layer is held still too, so the stretch of a heavy atom's bond to one of its light atoms can be several times too low. The layer's copies are spectators, and whatever the equation names is added to them. Every structure has that same count, which stay whole on the slab but are arranged anew, and its energy is taken against the layer alone, as its own search arranged it, which needn't be the lowest way. What is added can squeeze the spectators into the rest of a small cell, which can cost more than on a wide face at this coverage. Only a metal atom that is added, bare or in a complex, may bond to spectators, and not if one of its ligands is their like. Any other bond to one counts as another species, and so as another step. Whether such a layer would form, or last at a process's temperature, isn't tested here.", "the_layer_alone_in_rev-vdW-DF2": {"copies_by_their_bonds": {"C to 1 Rh (×5)": 3}}, "known_errors": ["Against 9 binding energies of H, O and small molecules on Ru, Rh and Ir, derived from measurements, the mean absolute error was 0.33 eV (29% of the mean size) in rev-vdW-DF2, 0.49 (43%) in r²SCAN+rVV10, 0.33 (29%) in optB88-vdW and 0.29 (25%) in RPBE. In rev-vdW-DF2, all of them were too strong. RPBE's error is mostly that of NH₃ and two alkanes, which it binds too weakly or not at all. In rev-vdW-DF2, 7 differences between them of over 0.2 eV (0.61 on average) were 25% off, and 100% had the right sign. So rev-vdW-DF2 missed our pass mark (0.2 eV and 25%, with differences under 50% off and 85% right in sign). Trends between faces are barely tested. No measured case had a halogen, a precursor or a large ligand, or was on Mo or a compound.", "That check is of clean faces. Among spectators only two values were checked, water's binding among O on Ru and CO's barrier to burning among O on Rh (with 0.44 of a layer, against the measured 0.5), and the mean absolute error was 0.18 eV (20% of the mean size) in rev-vdW-DF2, 0.33 (37%) in r²SCAN+rVV10, 0.18 (21%) in optB88-vdW and 0.27 (30%) in RPBE. These are too few for a pass.", "A lower arrangement may exist. A fragment that is no step's reactant has seldom had such a start.", "Of 161 random states and tops on covered faces, a search twice as long from another seed found one lower by over 0.1 eV for 29 (18%), by 1.12 eV at most, and only a higher one for 25. It found one for 1 of the 2 that had none.", "In 14 random cases with no spin in the narrower cells, VASP's r²SCAN+rVV10 gave the saddles' heights over their two ends within 0.008 eV of this program's on average (1.0% of their mean size), and 0.04 eV at worst."], "search": "The learned potential PET-MAD relaxed 73 starts, and then 32 changes to the lowest. Some were set aside, as it broke up (1 start). Another learned potential relaxed the lowest again. DFT relaxed 4 of the proposed structures.", "reaction": "H2O2(g) → H2O2*", "its_energy_eV": {"covered": {"rev-vdW-DF2": -0.72, "r²SCAN+rVV10": -0.85, "optB88-vdW": -0.77, "RPBE": -0.03, "range": "0.82 eV, 138% of their mean size (0.13 eV without RPBE)", "signs": "too near zero to tell"}}, "in_rev-vdW-DF2": {"bonded": "O to 1 Rh", "bonds_to_the_slab_Å": {"O3–Rh(s)": [2.31]}, "own_bonds_Å": {"O1–H2": 1.01, "O1–O3": 1.5, "O3–H4": 0.99}, "bader_charge_e": -0.11, "bader_charges_e": {"O1": -0.57, "H2": 0.5, "O3": -0.59, "H4": 0.54}, "work_function_eV": {"the_layer_alone": 3.85, "with_it": 4.01}, "wavenumbers_cm-1": "69 87 137 141 218 411 527 674 1210 1338 3029 3295", "to_the_nearest_spectators_Å": ["O3–H(l) 2.48", "O1–H(l) 2.61", "H4–H(l) 2.93"], "structure_Å": "O1 0.00 0.00 2.73; H2 0.12 -0.55 1.90; O3 -0.09 1.36 2.12; H4 -1.07 1.47 2.00; Rh(s) 0.16 1.33 -0.18; H(l) 2.05 2.60 2.29; H(l) -2.40 -0.94 2.34; H(l) -2.02 4.15 2.68"}, "notes": ["So that value says nothing of the layer's effect, and isn't given."], "run_times": ["a search for a fragment's layers with the learned potential PET-MAD (191 atoms): 3,828 s on 16 vCPUs (AMD EPYC).", "anneals by molecular dynamics, and relaxations with a learned potential, and not DFT (139 atoms): 109 s on one shared H100.", "relaxations with a learned potential, and not DFT, 2 runs (139 to 143 atoms): 1 to 2 s each on one shared H100.", "rev-vdW-DF2 relaxation of a slab in our DFT code, 8 runs (139 to 143 atoms): 219 to 433 s each on 16 vCPUs (AMD EPYC).", "a run of our DFT code that needed more memory (139 atoms): 1,418 s on 16 vCPUs (AMD EPYC).", "rev-vdW-DF2 single point on a slab in our DFT code, with a search for lower electronic states (139 atoms): 635 s on 32 vCPUs (AMD EPYC).", "a search for a fragment's poses with the learned potential PET-MAD (104 atoms): 312 s on 16 vCPUs (Intel Xeon).", "a search for a fragment's poses among spectators with the learned potential PET-MAD (143 atoms): 417 s on 16 vCPUs (AMD EPYC).", "rev-vdW-DF2 single point on a slab in our DFT code, with a search for lower electronic states, 3 runs (139 to 143 atoms): 92 to 1,487 s each on 16 vCPUs (AMD EPYC, Intel Xeon).", "r²SCAN+rVV10 single point on a slab in our DFT code, with a search for lower electronic states, 2 runs (139 to 143 atoms): 468 to 1,041 s each on 16 vCPUs (AMD EPYC, Intel Xeon).", "optB88-vdW single point on a slab in our DFT code, with a search for lower electronic states, 2 runs (139 to 143 atoms): 138 to 456 s each on 16 vCPUs (AMD EPYC, Intel Xeon).", "RPBE single point on a slab in our DFT code, with a search for lower electronic states, 2 runs (139 to 143 atoms): 117 to 275 s each on 16 vCPUs (AMD EPYC, Intel Xeon).", "rev-vdW-DF2 force constants of an adsorbate by finite differences in our DFT code (143 atoms): 933 s on 16 vCPUs (AMD EPYC)."]}